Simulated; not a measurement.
{"material": "amorphous Ge₁₉Si₈Te₆₆Se₇", "family": "selector and phase-change alloys", "design": {"base": "Te", "second": "Ge", "second_percent": 19, "third": "Se", "third_percent": 7, "fourth": "Si", "fourth_percent": 8}, "nominal_atomic_percent": {"Ge": 19.0, "Se": 7.0, "Si": 8.0, "Te": 66.0}, "method": "One cell of this glass, which learned potentials quenched from the melt and DFT then relaxed. One cell's values scatter about the glass's. The melts were cooled under a load, which was chosen to bring six trial glasses near their measured densities. So fast a quench leaves more disorder than a real glass has, and the composition may really crystallise or unmix. VASP then calculated the cells in r²SCAN+rVV10 at one k-point, without spin. A cell counts as relaxed if no force is over 0.15 eV/Å. A learned potential proposes how the ions follow a strain or a field, and directions in which it slides are pinned. That can leave one cell's modulus a fifth too high. The moduli are Voigt's averages, an upper bound. Neighbours are counted within 0.4 Å of the sum of their covalent radii but not across four-membered rings, and their means are over the atoms. The mean bond length averages each kind of bond's median. The formation energy is from the elements' crystals and molecules, whose runs had their own cutoff and k-meshes, with no correction. The electrons' responses are plain r²SCAN's. The spectrum is of independent electrons on a finer mesh, with the empty bands raised by HSE06's shift. Tauc's line is fitted where α is 100,000 to 400,000 per cm. The index is at 1550 nm, from that spectrum alone. The index leaves out the defects' absorption, below the Tauc gap or under 0.25 eV in r²SCAN. A nearly gapless cell's index can be a fifth from the others'.", "check_against_measurements": {"summary": "Against measurements on chalcogenide films and glasses, this method's mean error, and its root-mean-square error in a change, were: density 3% low and 4% (32 cases, and 1 with no value); Young's modulus 14% low and 20% (32 cases); index 7% high and 11% (18 cases); dielectric constant κ 4% high and 24% (8 cases, and 2 with no value); Tauc gap 22% low and 29% (27 cases). Over amorphous materials of all sorts, they were 1% high and 2% for 50 bond lengths, and 1% high and 13% for 53 coordination numbers. Between like materials the Tauc gap did no better than predicting no change. There were too few cases to judge dielectric constant κ. No formation energy or thermal conductivity was compared.", "properties": {"density": {"bar": "met", "least_change_taken_as_resolved": "10%"}, "Young's modulus": {"bar": "missed, with an error in a change of 20%, against a bar of 13% and 44% for predicting no change", "least_change_taken_as_resolved": "22%"}, "refractive index": {"bar": "missed, with an error in a change of 11%, against a bar of 3.5% and 22% for predicting no change", "least_change_taken_as_resolved": "13%"}, "mean bond length": {"bar": "missed, with an error in a change of 2.7% among films, against a bar of 2% and 22% for predicting no change", "least_change_taken_as_resolved": "4%"}, "mean coordination number": {"bar": "missed, with an error in a change of 13% (15% among films), against a bar of 10% and 69% for predicting no change", "least_change_taken_as_resolved": "17%"}}, "failed": {"Tauc gap, between like materials": "an error in a change of 29%, against a bar of 9% and 24% for predicting no change"}}, "atoms_in_the_cell": {"Ge": 19, "Se": 7, "Si": 8, "Te": 66}, "density_g_per_cm3": 5.144, "youngs_modulus_gpa": 18.491, "mean_coordination": 2.62, "mean_bond_length_angstrom": 2.634, "formation_energy_ev_per_atom": 0.011, "static_dielectric_constant": 20.417, "refractive_index": 3.89, "tauc_gap_ev": 0.768, "bulk_modulus_gpa": 16.083, "shear_modulus_gpa": 7.067, "electronic_dielectric_constant": 12.479, "hse06_gap_between_levels_at_gamma_ev": 0.606, "failures": [], "structure_from_the_learned_potential": {"cubic_cell_side_angstrom": 14.985, "positions_angstrom": {"Ge": [[2.682, 10.594, 5.368], [12.652, 12.713, 9.341], [8.839, 8.05, 4.203], [9.996, 5.711, 10.806], [10.435, 8.34, 14.895], [6.267, 0.539, 11.63], [4.037, 0.12, 12.744], [11.405, 3.222, 8.058], [5.689, 3.583, 13.371], [12.242, 13.853, 14.258], [2.848, 0.779, 2.868], [14.363, 0.999, 1.549], [13.994, 7.833, 0.781], [10.605, 7.076, 7.519], [5.61, 12.416, 9.825], [8.585, 4.838, 5.317], [0.327, 4.114, 10.266], [0.631, 3.111, 8.014], [6.052, 1.614, 4.479]], "Se": [[12.903, 9.523, 5.679], [9.867, 1.355, 8.864], [13.102, 3.779, 11.104], [1.708, 10.346, 3.179], [7.093, 7.028, 5.354], [6.665, 11.066, 11.496], [3.34, 9.355, 11.992]], "Si": [[12.388, 5.875, 10.534], [8.979, 1.386, 6.795], [10.976, 10.551, 6.371], [3.671, 9.223, 2.811], [14.466, 10.437, 7.118], [2.992, 11.6, 12.456], [5.448, 9.224, 11.017], [1.751, 6.399, 1.728]], "Te": [[8.174, 1.395, 3.005], [1.466, 8.13, 14.839], [11.49, 13.013, 6.943], [6.159, 11.18, 7.655], [9.858, 9.443, 8.329], [10.667, 14.84, 12.14], [2.723, 1.745, 8.74], [10.513, 12.332, 10.916], [7.989, 4.649, 14.156], [13.964, 10.481, 9.569], [14.678, 2.788, 3.445], [9.568, 3.573, 12.229], [3.755, 5.78, 9.638], [9.138, 7.935, 11.852], [5.204, 8.689, 8.562], [0.59, 11.326, 13.29], [14.138, 14.81, 9.996], [8.416, 14.028, 5.982], [7.282, 13.362, 1.83], [12.858, 5.886, 14.45], [14.657, 6.874, 3.131], [3.695, 5.249, 13.725], [3.066, 12.916, 10.3], [12.457, 9.9, 1.112], [2.509, 12.88, 6.545], [13.417, 7.586, 12.012], [5.122, 10.102, 4.664], [1.191, 0.803, 4.851], [4.611, 9.583, 0.51], [13.053, 6.494, 8.183], [9.113, 10.718, 14.3], [5.474, 1.393, 14.795], [4.259, 2.958, 3.164], [9.351, 10.62, 4.428], [6.475, 7.325, 12.347], [3.735, 5.378, 6.856], [10.049, 12.931, 1.263], [14.754, 13.928, 12.772], [5.491, 14.162, 5.338], [8.871, 5.377, 8.479], [13.646, 1.523, 7.461], [5.947, 3.002, 10.856], [1.689, 0.375, 0.555], [7.048, 10.464, 1.57], [1.483, 8.923, 6.962], [1.112, 4.992, 6.268], [7.105, 14.457, 9.446], [12.464, 4.709, 2.16], [4.238, 13.558, 2.844], [11.831, 10.993, 13.206], [4.457, 12.834, 14.085], [11.277, 14.354, 3.463], [13.673, 13.616, 2.369], [14.74, 12.786, 6.204], [10.703, 2.869, 1.075], [8.15, 4.198, 2.656], [6.757, 2.736, 6.727], [10.898, 6.612, 4.947], [3.739, 6.726, 3.196], [1.743, 2.175, 11.314], [1.155, 6.591, 10.526], [8.497, 7.422, 1.696], [1.931, 4.101, 0.669], [8.071, 0.396, 13.569], [12.88, 1.754, 14.532], [10.706, 2.605, 5.462]]}}, "structure_relaxed_by_dft": {"cubic_cell_side_angstrom": 15.059, "positions_angstrom": {"Ge": [[2.782, 10.516, 5.485], [12.661, 12.831, 9.24], [9.118, 8.123, 4.054], [9.975, 5.824, 10.797], [10.68, 8.4, 14.764], [6.275, 0.496, 11.799], [4.022, 0.082, 12.902], [11.443, 3.235, 8.041], [5.686, 3.636, 13.491], [12.226, 13.905, 14.205], [2.902, 0.722, 2.875], [14.368, 0.847, 1.624], [14.064, 7.825, 0.804], [10.69, 7.188, 7.482], [5.544, 12.519, 9.926], [8.717, 4.925, 5.261], [0.296, 4.144, 10.418], [0.628, 3.105, 8.183], [6.072, 1.821, 4.494]], "Se": [[13.043, 9.615, 5.694], [9.873, 1.395, 8.829], [13.099, 3.852, 11.164], [1.772, 10.357, 3.301], [7.305, 7.154, 5.134], [6.615, 11.187, 11.593], [3.279, 9.488, 12.089]], "Si": [[12.398, 5.974, 10.623], [8.934, 1.488, 6.777], [11.124, 10.684, 6.305], [3.719, 9.221, 2.869], [14.616, 10.463, 7.168], [2.972, 11.709, 12.65], [5.413, 9.309, 11.187], [1.778, 6.344, 1.757]], "Te": [[8.261, 1.489, 3.123], [1.489, 8.107, 14.989], [11.564, 13.162, 6.827], [6.09, 11.206, 7.793], [9.877, 9.575, 8.202], [10.708, 15.045, 12.152], [2.729, 1.748, 8.973], [10.478, 12.542, 10.832], [8.053, 4.659, 14.131], [13.915, 10.567, 9.587], [14.737, 2.686, 3.473], [9.425, 3.598, 12.046], [3.725, 5.823, 9.737], [9.061, 8.03, 11.844], [5.112, 8.702, 8.744], [0.563, 11.384, 13.437], [14.142, 14.901, 9.965], [8.292, 14.153, 5.946], [7.368, 13.262, 1.718], [12.927, 5.836, 14.578], [14.744, 6.804, 3.135], [3.717, 5.347, 13.869], [3.051, 13.176, 10.574], [12.6, 9.945, 0.99], [2.66, 12.705, 6.86], [13.508, 7.61, 12.15], [5.217, 10.037, 4.724], [1.263, 0.763, 4.87], [4.669, 9.621, 0.557], [13.11, 6.612, 8.283], [9.221, 10.751, 14.188], [5.58, 1.44, 14.942], [4.221, 3.002, 3.101], [9.68, 10.69, 4.234], [6.454, 7.461, 12.597], [3.692, 5.475, 6.96], [10.12, 12.836, 1.173], [14.788, 13.95, 12.805], [5.474, 14.467, 5.452], [8.922, 5.525, 8.434], [13.711, 1.505, 7.512], [5.751, 2.943, 10.996], [1.652, 0.283, 0.596], [7.148, 10.371, 1.538], [1.46, 8.83, 7.017], [1.066, 4.96, 6.393], [7.076, 14.542, 9.545], [12.524, 4.612, 2.199], [4.413, 13.616, 2.898], [11.77, 11.119, 12.914], [4.456, 12.89, 14.323], [11.232, 14.218, 3.519], [13.695, 13.555, 2.494], [0.005, 12.74, 6.145], [10.747, 2.813, 1.005], [8.197, 4.211, 2.64], [6.762, 2.889, 6.779], [11.08, 6.579, 4.93], [3.791, 6.705, 3.184], [1.716, 2.213, 11.534], [1.115, 6.639, 10.689], [8.866, 7.478, 1.54], [1.95, 4.072, 0.599], [8.132, 0.504, 13.701], [12.931, 1.658, 14.607], [10.748, 2.592, 5.433]]}}, "run_times": ["melt and quench on a learned NEP in LAMMPS, and an anneal on PET-MAD-S 1.6, 6 runs (100 atoms): 650 to 1,450 s each on 4 vCPUs (AMD EPYC, Intel Xeon).", "r²SCAN+rVV10 relaxation in VASP, 6 runs (100 atoms): 774 to 1,945 s each on 16 vCPUs (AMD EPYC, Intel Xeon).", "r²SCAN response to a field in VASP, with no result, 2 runs: 108 to 127 s each on 16 vCPUs (AMD EPYC).", "r²SCAN+rVV10 elastic constants in VASP, 6 runs (100 atoms): 774 to 2,147 s each on 16 vCPUs (AMD EPYC, Intel Xeon).", "HSE06 levels in VASP, 4 runs (100 atoms): 223 to 346 s each on 16 vCPUs (AMD EPYC).", "r²SCAN optical spectrum in VASP, 4 runs (100 atoms): 644 to 1,022 s each on 16 vCPUs (AMD EPYC, Intel Xeon).", "r²SCAN response to a field in VASP, 2 runs (100 atoms): 1,633 to 3,252 s each on 16 vCPUs (AMD EPYC, Intel Xeon).", "r²SCAN+rVV10 force constants in VASP, 2 runs (100 atoms): 645 to 669 s each on 16 vCPUs (AMD EPYC, Intel Xeon)."]}